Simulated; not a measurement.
{"formula": "Ca2V2O7", "space_group": "C2/m", "property": "point defect", "of": {"defect": "interstitial Ca"}, "method": {"name": "HSE06 supercell at one k-point, with the atoms held where r²SCAN left them after a search in PBEsol, and corrected for its size", "program": "VASP 6.6.1, with our DFT code for the band gap and the permittivities, and pydefect 0.10.1 for the correction"}, "notes": ["Charges from +2 to 0 were calculated, in a supercell of 66 atoms whose images lie 9.9 Å apart. There, at one mean-value k-point, away from Γ, VASP relaxed seven defect structures with PBEsol, and then, with r²SCAN, the best at each charge that the defect held. A relaxation stops, often at its first step in the second functional, once it is predicted to gain under 4 meV more in the first or 8 meV in the second, and that gain is counted. One that runs out of steps may have up to 50 meV left. The size correction (after Kumagai and Oba) uses a static permittivity of 8.1 to 10.2 by axis.", "Only its likeliest places were calculated, so a lower one may have been missed.", "The remaining notes are on the crystal's structure and ground state.", "In our tests on thirteen oxides of pentavalent V, the gap in r²SCAN was from 13% narrower than the measured one to 30% wider, and more often wider."], "caution": "Some of these results are doubtful; see the notes after them.", "structure": {"cell": {"a": 7.221, "b": 9.262, "c": 4.951, "beta": 102.31}, "sites": [["Ca", "4g", 0, 0.3054, 0], ["V", "4i", 0.225, 0, 0.4105], ["O", "2c", 0, 0, 0.5], ["O", "4i", 0.3864, 0, 0.7123], ["O", "8j", 0.2408, 0.1503, 0.2227]], "relaxed_in": "r²SCAN", "starting_structure": "a calculated one from the Alexandria database"}, "values": {"stable_charges": null, "transition_levels": null}, "ground_state": {"method": "r²SCAN", "program": "our DFT code", "energy_above_hull_meV_per_atom": 0, "magnetic_order": "none"}, "notes_on_the_results": {"notes": ["VASP then ran HSE06 on three of the defect's structures and on the perfect cell, with the atoms held. Those are the states that were stable in r²SCAN or might become so, and the hybrid hasn't tested any other charge. The valence-band top is the perfect cell's highest level, moved by r²SCAN's step from its k-point to the true top, and the gap of 4.8 eV is HSE06's by our DFT code.", "Its levels in HSE06 aren't settled, since not every run finished soundly.", "Counting from the valence-band top, the study from r²SCAN's energies, in the same gap, has (+2/+1) at 3.55 eV; (+1/0) not settled.", "These further numbers aren't settled. By HSE06's own states, at +2 and +1, (+2/+1) lies 1.39 eV below the conduction-band bottom."], "on_the_method": {"known_error": "This sort of defect wasn't checked systematically, but donors' levels deeper than 0.1 eV were 0.3 eV from measured ones on average, and anion vacancies' 0.5 eV."}}, "run_times": {"this_property": ["Our DFT code, r²SCAN single point (11 atoms, 60 k-points): 8 s on 4 vCPUs (AMD EPYC).", "Our DFT code, HSE06 single point with band energies (11 atoms, 36 k-points, bands at 4 k-points): 43 s on 16 vCPUs (AMD EPYC).", "Our DFT code, r²SCAN single point with band energies (11 atoms, 135 k-points, bands at 4 k-points): 10 s on 4 vCPUs (AMD EPYC).", "Our DFT code, r²SCAN DFPT Γ-point phonons, permittivity and Born charges with their ground state (11 atoms, 60 k-points, further k-points of its own for the field's response): 19 s on 16 vCPUs (AMD EPYC).", "pydefect, finite-size charge corrections, 9 runs: 2 to 3 s each on 4 vCPUs (Intel Xeon), summing to 19 s.", "Its runs, timed or not, include those on the perfect crystal, and the semilocal search for the defect's structures."]}}